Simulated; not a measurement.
{"property": "migration barrier, by several methods", "host": "ZrO2", "host_structure": "monoclinic", "defect": "interstitial Cr", "charge": 3, "unpaired_electrons": 3, "definition": "The highest point of the lowest path that was found on which the guest can travel without end in at least one direction, counted from the defect's lowest form (a form is a relaxed local minimum), at a fixed charge and spin. As for diffusion in equilibrium, the path needn't pass through that form, though a guest that starts there has to get out of it first. The guest may take a host atom's site while that atom stays beside it (within 3.3 Å for the lowest form, unless the path has a lower one, and about 4.7 Å on the way, or 0.3 Å more in the larger cell). It leaves out the energy to form the defect, and any trapping at others. That path is r²SCAN's, for travel along [1 0 1]. A rough first look in r²SCAN tried the charges +3, +2, +1 and 0. This one was taken as the lowest of those over part of the gap. It needn't be the stable one at a given Fermi level.", "in_every_method": "The structures are r²SCAN's, in fixed supercells on the host's r²SCAN lattice, and the other methods' values are at those. A method shares the doubts of those that it builds on. There is no zero-point, thermal or spin–orbit term, and the two functionals have no added dispersion term. The number of unpaired electrons is held. A charged cell has a uniform background, and no correction, which would nearly cancel in a barrier.", "check_against_measurements": "The only measured barriers of interstitials in oxides were of H, Li and He in TiO₂, SnO₂ and In₂O₃. The methods agreed far better with each other than with those. The search can miss a lower form or path, which no later method would mend, and a measured barrier can include trapping or be along a harder direction.", "methods": [{"method": "r²SCAN", "program": "dft", "how": "Plane-wave PAW DFT, on the host's r²SCAN lattice, with the supercell fixed and all atoms free. Forms were relaxed from many starts and joined by climbing-image elastic bands, in r²SCAN at 420 eV, in 96 sites with one mean-value k-point. The search then went on from its low forms and hops in 240 sites with the Γ point. In all it took 164 relaxations and 125 bands in r²SCAN. r²SCAN's barrier is from single points on the deciding structures, at 520 eV with one mean-value k-point. Those runs were made earlier, and aren't among the times below.", "known_error": "It missed 5 measured barriers in oxides by 0.42 eV on average (at worst 1.16 too low).", "barrier_eV": 2.28}, {"method": "HSE06", "program": "dft", "how": "r²SCAN's value, plus the change from r²SCAN to HSE06 in self-consistent single points, in 96 sites at 520 eV with one mean-value k-point.", "known_error": "It missed 5 measured barriers in oxides by 0.44 eV on average (at worst 1.17 too low).", "barrier_eV": 2.21}, {"method": "RPA+ on r²SCAN's orbitals", "program": "dft", "how": "r²SCAN's value, plus the change from r²SCAN to exact exchange with random-phase correlation and a local short-range correction, evaluated once on r²SCAN's orbitals. That is for the whole cell of 96 sites at 500 eV, without the cores' correlation, at the one k-point (½, ½, 0).", "known_error": "It missed 5 measured barriers in oxides by 0.47 eV on average (at worst 1.16 too low). Another k-point moved its change by up to 0.24 eV in a test with a small gap, and by 0.03 or less in four others.", "barrier_eV": 2.38, "each_run_with_its_scf": ["38.5 minutes on 32 vCPUs, with 36 GiB", "40.5 minutes on 32 vCPUs, with 36 GiB"]}, {"method": "RPA+ on HSE06's orbitals", "program": "dft", "how": "HSE06's value, plus the change from HSE06 to exact exchange with random-phase correlation and a local short-range correction, evaluated once on HSE06's orbitals. That is for the whole cell of 96 sites at 500 eV, without the cores' correlation, at the one k-point (½, ½, 0).", "known_error": "It missed 5 measured barriers in oxides by 0.47 eV on average (at worst 1.16 too low). Other k-points moved its change by up to 0.05 eV in five hops in Si and Ge.", "barrier_eV": 2.42, "each_run_with_its_scf": ["64.3 minutes on 60 vCPUs, with 50 GiB", "70.6 minutes on 60 vCPUs, with 50 GiB"]}, {"method": "CCSD(T) embedded in RPA+", "program": "dft", "how": "The value in RPA+ on HSE06's orbitals, plus the change when coupled cluster with singles, doubles and perturbative triples replaces it for a region around the defect, in the same cell and at the same k-point. It keeps about 8 to 11 virtual natural orbitals for each occupied one, with an MP2 correction for more. The rest of the crystal stays in RPA+.", "known_error": "It missed 5 measured barriers in oxides by 0.46 eV on average (at worst 1.13 too low). A larger region or more virtual orbitals moved it by up to 0.03 eV in five simple closed-shell hops.", "why_null": "It wasn't run, since a region of whole shells, with all the nearest neighbours of the atoms that change, would have over about 33 occupied orbitals, the limit that was set for these machines' memory.", "barrier_eV": null}], "structures": {"about": "r²SCAN's places in the smaller cell, in Å, of the atoms near the change, at the minimum and then at the saddle, where like atoms are paired by nearness. The saddle needn't lie beside the minimum, so the arrows needn't show a single hop, and an atom's periodic image may be nearer to the guest than the place that is shown.", "unit_cell_ang": [[5.154, 0.0, 0.0], [0.0, 5.226, 0.0], [-0.872, 0.0, 5.259]], "supercell_ang": [[-1.744, 0.0, 10.518], [9.436, 0.0, 5.259], [-0.872, 10.451, 5.259]], "atoms": ["Cr 0.00 0.00 0.00 → 1.37 0.00 1.26", "Zr 3.26 -0.04 1.50 → 4.15 0.16 0.33", "O 1.68 -1.24 2.48 → 1.45 -1.31 2.57", "O -0.75 -1.55 0.80 → -0.38 -1.32 0.68", "O -0.15 0.90 1.67 → -0.14 1.03 1.77", "O -0.27 -0.69 -1.77 → -0.24 -0.79 -1.96", "O 0.31 1.72 -0.82 → 0.25 1.86 -0.88", "O 5.02 0.97 1.75 → 5.10 1.00 1.81", "O 1.76 -0.92 -0.09 → 2.23 -1.08 -0.13", "O 4.31 -1.64 0.75 → 4.47 -1.74 0.81", "O 2.14 1.48 2.64 → 2.03 1.36 2.64", "O 2.70 1.44 -0.02 → 2.46 1.36 0.07", "O 5.47 1.94 -0.88 → 5.26 1.67 -0.70", "O 3.99 -0.71 3.42 → 4.05 -0.79 3.61", "O 4.79 -0.64 -1.82 → 4.79 -0.64 -1.59", "Zr 1.76 0.42 -1.84 → 1.39 0.38 -1.73", "Zr -2.17 -0.11 1.67 → -1.90 -0.09 1.47", "Zr 1.11 2.60 1.06 → 0.99 2.72 1.04", "Zr 0.59 0.31 3.69 → 0.53 0.34 3.86", "O -2.46 1.31 0.09 → -2.56 1.37 0.06", "Zr 1.03 -2.75 1.10 → 1.09 -2.83 1.08", "Zr -1.53 -2.35 -1.15 → -1.40 -2.27 -1.16", "Zr 3.76 -2.31 -1.18 → 3.71 -2.44 -1.18", "Zr 6.55 0.35 -1.49 → 6.74 0.35 -1.63", "O -3.08 -1.17 -0.09 → -2.92 -1.20 -0.10"]}, "run_times": ["r²SCAN single point, in the DFT code, 2 runs (97 atoms): 24 to 25 s each on 16 vCPUs (AMD EPYC).", "HSE06 single point, in the DFT code, 2 runs (97 atoms): 163 to 186 s each on 16 vCPUs (AMD EPYC).", "RPA+ single point on r²SCAN's orbitals, in the DFT code, 2 runs (97 atoms): 2,310 to 2,431 s each on 32 vCPUs (AMD EPYC).", "RPA+ single point on HSE06's orbitals, in the DFT code, 2 runs (97 atoms): 3,861 to 4,237 s each on 60 vCPUs (Intel Xeon)."]}